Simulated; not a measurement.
{"formula": "FeBr2Cl", "space_group": "Imm2", "property": "magnetic ground state among collinear orders", "method": {"name": "r²SCAN+U+rVV10 (U = 2.5 eV on Fe)", "program": "dft", "known_error": "On oxides and halides with a U in our tests, it told rightly whether a magnet has a net moment or is an antiferromagnet in 158 of 184, missed measured ordered moments by 0.3 μB on average, and gave an order to 10 of 11 that really have none. Its competing phases and elements may have used any of our builds. Put on one zero, their energies agreed within 0.13 meV per atom in nine of ten, but about one magnetic run in fifty ended in another state."}, "notes": ["The moments are spins alone, and a site's is that within a sphere whose radius is about 0.4 of its atom's shortest bond.", "In our tests on five chlorides and bromides, the gap in r²SCAN with a U was up to 1.5 eV too narrow."], "caution": "Some of these results are doubtful; see the notes after them.", "structure": {"cell": {"a": 3.534, "b": 10.998, "c": 5.562}, "sites": [["Fe", "2a", 0, 0, 0], ["Br", "4d", 0, 0.3445, 0.3983], ["Cl", "2a", 0, 0, 0.3896]], "relaxed_in": "r²SCAN+U+rVV10 (U = 2.5 eV on Fe)", "starting_structure": "a calculated one from the Alexandria database"}, "values": {"magnetic_order": "antiferromagnetic", "kind_of_order_is_decided_in_this_method": true, "net_moment_μB_per_formula_unit": 0.0, "site_moments_μB": {"Fe": [3.83, -3.83], "Br": [0.19, -0.19, 0.0], "Cl": [0.19, -0.19]}, "list_of_orders": [{"order": "the ground state's order (spins opposed in half of the Fe–Fe pairs at 3.53 Å, all at 5.63 Å and half at 6.41 Å)", "energy_meV_per_magnetic_atom": -13.4}, {"order": "spins opposed in half of the Fe–Fe pairs at 3.53 Å, none at 5.63 Å and 1/4 at 6.41 Å", "energy_meV_per_magnetic_atom": -9.4}, {"order": "spins opposed in none of the Fe–Fe pairs at 3.53 Å, all at 5.63 Å and half at 6.41 Å", "energy_meV_per_magnetic_atom": -9.0}, {"order": "spins opposed in none of the Fe–Fe pairs at 3.53 Å, none at 5.63 Å and all at 6.41 Å", "energy_meV_per_magnetic_atom": -5.2}, {"order": "parallel spins", "energy_meV_per_magnetic_atom": 0}, {"order": "spins opposed in all of the Fe–Fe pairs at 3.53 Å, all at 5.63 Å and half at 6.41 Å", "energy_meV_per_magnetic_atom": 4.1}]}, "ground_state": {"method": "r²SCAN+U+rVV10", "program": "dft", "energy_above_hull_meV_per_atom": 60}, "notes_on_the_results": {"notes": ["By their coarse meshes of k-points, the list's energies can be several meV off.", "Spins are opposed in half of the Fe–Fe pairs at 3.53 Å.", "This is the lowest state found from 12 collinear starts. The list's distances and energies, per Fe, are from rougher runs with fewer k-points, on the structure relaxed from parallel spins. With the two compared states relaxed and with the full k-points, this state lies 14.2 meV per Fe below parallel spins. The list leaves out further states, from +6.5 up."]}}